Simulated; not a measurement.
{"formula": "Ti2MoGa", "space_group": "P4/mmm", "property": "optical response and colour of a metal", "method": {"name": "r²SCAN", "program": "dft", "known_error": "In our tests on 21 metals, its reflectance near 633 nm missed the measured one by 4 percentage points in the median, but by 19 to 28 in copper, TiN and AuAl₂, and in an earlier test by 38 in VN."}, "notes": ["The spectrum is that of independent particles, without local fields or spin–orbit coupling. The free electrons' damping isn't calculated, but taken as 0.1 eV. The transitions between bands are smeared by 0.1 eV, and their lifetimes, which would smooth peaks and dips, are left out.", "A reflectance is a flat surface's at normal incidence, and the colour is that of its mirror reflection in daylight. They and ε are means over polarisations. The film is free-standing and has that mean ε, and the sunlight is AM1.5G. The sphere is far smaller than the wavelength, and a value for a range is a mean over photon energy.", "The lowest plasmon is taken as the first energy at which ε₁ rises through zero with an ε₂ under 2, or under 5 if that zero is sharp. The strongest peak of energy loss can lie far higher. Over 8 eV ε₁ often grazes zero, so the plasmon can be many eV wide, and another zero could have counted. Its energy hasn't been tested against measurement."], "structure": {"cell": {"a": 3.248, "c": 5.969}, "sites": [["Ti", "2g", 0, 0, 0.24], ["Mo", "1c", 0.5, 0.5, 0], ["Ga", "1d", 0.5, 0.5, 0.5]], "relaxed_in": "r²SCAN", "starting_structure": "a calculated one from the Open Quantum Materials Database"}, "values": {"unscreened_plasma_energy_of_free_electrons_eV": 4.22, "least_unscreened_plasma_energy_over_polarisations_eV": 3.55, "polarisation_of_plasmon_and_onset": "across c", "lowest_plasmon_eV": 15.32, "interband_onset_eV": null, "reflectance_percent": {"450 nm": 55, "550 nm": 54, "633 nm": 55, "650 nm": 55}, "permittivity_at_633_nm": {"ε1": 8.0, "ε2": 27}, "interband_ε2": {"0.5 eV": 55, "0.75 eV": 29, "1 eV": 23, "1.25 eV": 22, "1.5 eV": 26, "2 eV": 26, "3 eV": 22, "5 eV": 11}, "colour_CIELAB": {"L*": 79, "a*": 0, "b*": -1, "C*": 1}, "sunlight_absorbed_by_an_opaque_piece_percent": 44, "daylight_through_a_10_nm_film_percent": 16, "width_of_hyperbolic_range_eV": 0.0, "absorption_of_a_small_sphere_in_water_um2_per_um3": {"400 to 700 nm": 9.6, "700 to 1350 nm": 4.1}, "mean_interband_ε2_from_800_to_2500_nm": 28}, "ground_state": {"method": "r²SCAN", "program": "dft", "energy_above_hull_meV_per_atom": 11, "magnetic_order": "none"}, "notes_on_the_results": {"notes": ["The DFT code found the electrons' ground state again for the spectrum, with its own PAW datasets, at the structure that an earlier build had relaxed. The spectrum's ε₁ includes, at each photon energy, the part from the empty bands above those that are summed, and from the atoms' cores where their datasets allow that.", "The free electrons' plasma energy is 4.22 eV (4.5 across c and 3.5 along c). The plasmon is given for light polarised across c, where the crystal conducts best. That polarisation's ε₁ first rises through zero at 1.00 eV, but with an ε₂ of 29 that is too damped to count as a plasmon. The lowest zero that is sharp, or has little loss, is the plasmon at 15.32 eV.", "Up to 8 eV, the mean ε₂ of the transitions between bands has local peaks of 55 at 0.5 eV and 28 at 1.8 eV. For light polarised across c, the ε₂ of the transitions between bands is already over 1 at 0.3 eV, the lowest energy that is looked at, so no onset is given. A clear window, in which it stays under 1 just above the plasmon, is looked for only where the plasmon lies under 5 eV.", "At 633 nm, depending on the polarisation, it reflects 53% across c and 59% along c, a contrast of 6 points.", "The absorption of a small sphere of it in water has no strong, clear peak between 0.5 and 5 eV, but rises to 47 μm² per μm³ by 5 eV. The sphere's plasmon needs ε₁ near −3.5 and a small ε₂.", "From 3.04 eV to 3.57 eV, ε₁ is negative for one polarisation and positive for another, and that is the widest of several such stretches. But to count as hyperbolic it has to be larger in size than ε₂ in both, and no such range is 0.05 eV wide. Within that stretch it comes nearest at 3.32 eV, where ε is −0.73 + 19i across c and 2.8 + 24i along c.", "ε₁ only grazes zero at the plasmon of 15.32 eV, so a small change in ε₁ would remove that crossing. At energies just above the plasmon it stays under 0.01, and it turns negative again at 15.38 eV. Its widest positive stretch after that is from 19.14 eV to the spectrum's end, at 24.00 eV.", "The remaining notes are on the crystal's structure and ground state.", "The crystal lies 11 meV per atom above another structure of this formula, one from our own calculations in space group Cmcm."]}, "run_times": {"this_property": ["r²SCAN single point with independent-particle optics (4 atoms, 968 k-points, 35 empty bands, k·p interpolation between 484 of the k-points): 13 s on 16 vCPUs (Intel Xeon)."]}}